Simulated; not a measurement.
{"formula": "AuTiF6", "space_group": "P-1", "property": "refractive index and optical absorption", "method": {"name": "r²SCAN+U+rVV10 by independent particles, moved to HSE06's gap, without excitons, local fields, phonons or spin–orbit coupling", "program": "dft", "known_error": "We have no test on magnets, and in our tests on 54 other crystals with direct gaps over 1.2 eV, it missed the refractive index measured below the gap by 3% on average."}, "notes": ["Spin–orbit coupling, which is left out, narrows the band gap by an estimated 0.14 eV, and may move the onsets by as much.", "The onsets share the error of HSE06's gap. We have no test on such magnets, and in our tests on 44 magnetic insulators of 3d metals HSE06 missed the measured gap by 0.7 eV on average.", "The remaining notes are on the crystal's structure and ground state.", "With spin–orbit coupling a gap in r²SCAN+U+rVV10 is usually too narrow, so it needn't be nearer the real one than the gap without.", "r²SCAN+U+rVV10 can choose the wrong magnetic order, or give one to a crystal that really has none."], "caution": "Some of these results are doubtful; see the notes after them.", "structure": {"cell": {"a": 4.999, "b": 5.008, "c": 5.47, "alpha": 66.73, "beta": 87.76, "gamma": 61.4}, "sites": [["Au", "1a", 0, 0, 0], ["Ti", "1f", 0.5, 0, 0.5], ["F", "2i", 0.1393, 0.1459, 0.2626], ["F", "2i", 0.2425, 0.1888, 0.7228], ["F", "2i", 0.4847, 0.3965, 0.2959]], "relaxed_in": "r²SCAN+U+rVV10 (U = 1.4 eV on Ti)", "starting_structure": "a calculated one from the Alexandria database"}, "values": {"refractive_index_at_long_wavelengths": 1.74, "electronic_permittivity": 3.03, "refractive_index_at_589_nm": 1.8, "refractive_index_at_589_nm_by_polarisation": {"at 54° from b": 1.69, "at 25° from c": 1.84, "at 28° from a": 1.86}, "birefringence_at_long_wavelengths": 0.14, "birefringence_at_589_nm": 0.173, "abbe_number": 13, "onset_of_direct_absorption_at_1_per_μm_eV": 3.1, "onset_above_band_gap_eV": 0.07, "onset_of_direct_absorption_at_10_per_μm_eV": 3.1, "direct_absorption_at_589_nm_per_μm": 0, "efficiency_of_an_ideal_solar_cell_0.5_μm_thick_by_direct_absorption_percent": 1.8}, "ground_state": {"method": "r²SCAN+U+rVV10", "program": "dft", "energy_above_hull_meV_per_atom": 49, "magnetic_order": "antiferromagnetic"}, "notes_on_the_results": {"notes": ["Every transition is moved up by 1.56 eV, which makes the least direct gap 3.10 eV, as in HSE06. The band gap in HSE06 is 3.03 eV, and without phonons nothing is absorbed between the two.", "The transition across r²SCAN+U+rVV10's least direct gap is weak: its Kane energy 2|p|²/m is 0.11 eV, as a mean over polarisations. No transition at that point up to 3.0 eV higher has a mean Kane energy of 1 eV. But absorption is strong just above that gap, so the transition across the least direct gap doesn't describe the edge.", "Some polarisation reaches 1 per μm at 3.10 eV, and each has done so by 3.48 eV. But they don't all reach it at once until 5.04 eV.", "Up to 10 eV, the mean ε₂, smoothed, has peaks of 0.72 at 4.8 eV, 1.9 at 5.6 eV, 1.6 at 6.3 eV and 4.4 at 7.8 eV.", "Sunlight (AM1.5G) offers 1.7 mA/cm² above the band gap of 3.03 eV, of which a film 500 nm thick on a mirror, with no reflection at its front, absorbs 0.7 by direct transitions. With only the radiative loss of a perfect absorber with that gap, a film's efficiency would be 1.8%. That is as uncertain as the absorption near the edge.", "The shift exceeds the gap that it corrects, so the strength of the absorption near the edge is uncertain. Where that absorption is strong, the index is uncertain too, even at long wavelengths. In a magnet one shift for all transitions is crude, and those within an ion's own shell, which colour many such crystals, are missing. Local fields would lower the index and the absorption most for light polarised perpendicular to its layers. In our tests on four layered semiconductors, that index less the one within the layers was 0.2 to 0.6 too high, so a large birefringence may be half the real one, and a small one many times too small or of the wrong sign. If p, d or f levels of Au form a band edge, spin–orbit coupling mixes them, which can brighten a weak or forbidden transition, though not one that parity forbids, and can shrink the spread between polarisations.", "The remaining notes are on the crystal's structure and ground state.", "The crystal has moments on Au, which has no U, and in our tests on such compounds the gap in r²SCAN+U+rVV10 was typically a third of HSE06's."]}, "run_times": {"this_property": ["HSE06 single point with band energies (16 atoms, 36 k-points, bands at 9 k-points, spin-polarised): 57 s on 16 vCPUs (AMD EPYC).", "r²SCAN+U+rVV10 single point with independent-particle optics, 2 runs (16 atoms, 192 k-points, spin-polarised): 77 s (1 k-point for the optics, 33 empty bands) and 17 min (58 empty bands) on 16 vCPUs (AMD EPYC).", "Together these used 5.1 vCPU-hours."]}}